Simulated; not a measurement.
{"formula": "Na3HoSi2O7", "space_group": "P6_3/m", "property": "electric field gradients and quadrupole couplings", "method": {"name": "r²SCAN", "program": "our DFT code", "known_error": "In our tests on 74 crystals, 83 quadrupole couplings of various elements lay typically 10% from the measured ones, and within 25% four times in five, though small ones can be far off."}, "notes": ["The gradients are for atoms at rest. Vzz is the tensor's principal value of largest size. A coupling is the size of eQVzz/h, for the isotope's tabulated quadrupole moment Q (Stone, IAEA, INDC(NDS)-0833, 2021). A site's number counts its element's sites in the structure's order.", "Any hyperfine field from the 4f moments of Ho is left out.", "The remaining notes are on the crystal's structure and ground state.", "Ho is calculated as trivalent, with its 4f electrons held in the core, so their moment and levels are left out. Its PAW file is pslibrary's, regenerated with an added f projector that was set by agreement with VASP.", "The gap in r²SCAN is usually too narrow, but the 4f levels that are left out, above all Pr's and Tb's, can really lie inside a wide gap, and make the real one narrower still."], "values": {"sites": {"Na1": {"Vzz_1e21_V_per_m2": -1.43, "asymmetry": 0.0, "Vzz_axis": "along c", "isotope": "23Na", "quadrupole_coupling_size_MHz": 3.59, "highest_NQR_line_MHz": 1.8}, "Na2": {"Vzz_1e21_V_per_m2": -0.67, "asymmetry": 0.0, "Vzz_axis": "along c", "isotope": "23Na", "quadrupole_coupling_size_MHz": 1.69, "highest_NQR_line_MHz": 0.847}, "Na3": {"Vzz_1e21_V_per_m2": 2.37, "asymmetry": 0.0, "Vzz_axis": "along c", "isotope": "23Na", "quadrupole_coupling_size_MHz": 5.96, "highest_NQR_line_MHz": 2.98}, "Na4": {"Vzz_1e21_V_per_m2": 1.44, "asymmetry": 0.2, "Vzz_axis": "at 83° to its shortest bond (to O)", "isotope": "23Na", "quadrupole_coupling_size_MHz": 3.63, "highest_NQR_line_MHz": 1.83}, "Ho1": {"Vzz_1e21_V_per_m2": null}, "Ho2": {"Vzz_1e21_V_per_m2": null}, "Si": {"Vzz_1e21_V_per_m2": 2.71, "asymmetry": 0.32}, "O1": {"Vzz_1e21_V_per_m2": 6.61, "asymmetry": 0.5, "isotope": "17O", "quadrupole_coupling_size_MHz": 4.09, "highest_NQR_line_MHz": 1.17}, "O2": {"Vzz_1e21_V_per_m2": 3.96, "asymmetry": 0.25, "isotope": "17O", "quadrupole_coupling_size_MHz": 2.45, "highest_NQR_line_MHz": 0.726}, "O3": {"Vzz_1e21_V_per_m2": 4.26, "asymmetry": 0.04, "isotope": "17O", "quadrupole_coupling_size_MHz": 2.63, "highest_NQR_line_MHz": 0.79}, "O4": {"Vzz_1e21_V_per_m2": 3.99, "asymmetry": 0.23, "isotope": "17O", "quadrupole_coupling_size_MHz": 2.47, "highest_NQR_line_MHz": 0.733}}}, "structure": {"cell": {"a": 9.393, "c": 13.703}, "sites": [["Na", "2b", 0, 0, 0], ["Na", "2c", "1/3", "2/3", 0.25], ["Na", "2d", "2/3", "1/3", 0.25], ["Na", "12i", 0.0144, 0.3311, 0.0878], ["Ho", "2a", 0, 0, 0.25], ["Ho", "4f", "1/3", "2/3", 0.0195], ["Si", "12i", 0.0183, 0.3457, 0.6406], ["O", "6h", 0.4174, 0.3153, 0.25], ["O", "12i", 0.0498, 0.8505, 0.1394], ["O", "12i", 0.1246, 0.6096, 0.1215], ["O", "12i", 0.1702, 0.44, 0.5645]], "relaxed_in": "r²SCAN", "starting_structure": "a measured one from the Crystallography Open Database"}, "ground_state": {"method": "r²SCAN", "program": "our DFT code", "energy_above_hull_meV_per_atom": 11, "magnetic_order_without_4f_moments": "none"}, "notes_on_the_results": {"notes": ["In 10²¹ V/m², Vzz comes out as −28.6 (asymmetry 0.00) at Ho1 and +2.51 (asymmetry 0.00) at Ho2. That isn't given as a value, since the 4f electrons are frozen as a round shell, which leaves out their own gradient."]}, "run_times": {"this_property": ["Our DFT code, r²SCAN single point with electric field gradients (78 atoms, 48 k-points): 28 s on 16 vCPUs (Intel Xeon)."]}}